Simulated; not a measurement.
{"property": "energy of a planar fault", "host": "Cu3Pt", "host_structure": "L1₂", "fault": "superlattice intrinsic stacking fault on (1 1 1), with a shift of 1/3[-1 -1 2]", "series": ["The superlattice intrinsic stacking fault on (1 1 1), with a shift of 1/3[-1 -1 2] in L1₂ crystals", "Planar faults in L1₂ Cu3Pt"], "definition": "The energy is the excess over the perfect crystal, for each unit of the fault's area.", "method": "r²SCAN, with plane waves and PAW, in a periodic cell of 44 atoms with no vacuum, and one fault in its 23 Å. The learned potential PET-MAD relaxed 4 shaken starts, and 4 in cells doubled in the plane. r²SCAN relaxed the ideal structure, the potential's lowest and a shake of the best, with the atoms and the cell's third vector free. No atom was added or removed. The plane waves faded out smoothly about a cutoff of 570 eV, with Gaussian smearing of 0.2 eV, and energies are taken to zero width. It was relaxed on 8×8×2 k-points, and its energy is on 16×16×4. The DFT code's search for lower electronic states ran on each final structure, on the coarser mesh, and included magnetic ones. PBEsol, RPBE and LDA repeated it as single points on r²SCAN's structures, at 360, 360 and 360 eV. The structures were scaled by 0.995 for PBEsol, 1.022 for RPBE and 0.985 for LDA, which brings the pure host to that functional's own volume. There is no spin–orbit coupling, and no vibration or temperature. Neighbours are listed out to 3.18 Å, or to 1.22 times the nearest one's distance if that is more.", "known_errors": "This method missed its check against measurements. On 15 faults in eight ordered metals the median error was 41% (57 mJ/m²), 13 were too high, seven of them twofold or more, and only 52 of 75 pairs were in the right order. Cells half as long again moved 14 faults' energies by 1.2 mJ/m² (0.5%) on average, and at most by 9 (2.5%). A search with about three times the starts changed none of 19 boundaries drawn at random. A metal's expansion is an estimate, corrected by the finer mesh's stress and a guessed stiffness, and can differ by 0.05 Å from its relaxed structure's.", "fault_energy_mJ_per_m2": {"r2SCAN": 33.1, "PBEsol": 37.0, "RPBE": 34.1, "LDA": 34.0}, "agreement": "The methods agree on the sign. They span 3.9, or 11% of their mean size.", "at_the_fault_r2SCAN": {"energy_for_each_cell_of_the_plane_meV": 48.6, "area_of_that_cell_ang2": 23.5, "on_the_coarser_mesh_mJ_per_m2": 27.9, "expansion_along_the_normal_ang": -0.02, "nearest_inequivalent_atoms": [{"element": "Cu", "height_ang": -5.31, "neighbours_ang": "6 Cu at 2.603, 4 Pt at 2.604, 2 Cu at 2.607", "bader_charge_e": 0.23}, {"element": "Pt", "height_ang": -5.3, "neighbours_ang": "3 Cu at 2.599, 9 Cu at 2.605", "bader_charge_e": -0.68}, {"element": "Cu", "height_ang": -3.18, "neighbours_ang": "2 Cu at 2.594, 2 Pt at 2.600, 6 Cu at 2.604, 2 Pt at 2.605", "bader_charge_e": 0.23}, {"element": "Pt", "height_ang": -3.18, "neighbours_ang": "9 Cu at 2.605, 3 Cu at 2.615", "bader_charge_e": -0.67}, {"element": "Cu", "height_ang": -1.06, "neighbours_ang": "2 Cu at 2.556, 2 Cu at 2.586, 2 Cu at 2.594, 2 Pt at 2.605, 1 Pt at 2.615, 1 Pt at 2.620, 2 Cu at 2.653", "bader_charge_e": 0.22}, {"element": "Pt", "height_ang": -1.06, "neighbours_ang": "9 Cu at 2.604, 3 Cu at 2.620", "bader_charge_e": -0.66}]}, "starts_on_the_coarser_mesh_r2SCAN": [{"start": "the ideal structure", "atoms": 44, "energy_mJ_per_m2": 27.9, "sideways_move_from_the_ideal_ang": 0.0, "ended": "as the one given"}, {"start": "the potential's lowest", "atoms": 44, "energy_mJ_per_m2": 27.9, "sideways_move_from_the_ideal_ang": 0.0}, {"start": "a shake of the best", "atoms": 44, "energy_mJ_per_m2": 27.9, "sideways_move_from_the_ideal_ang": 0.0}], "perfect_crystal_r2SCAN": {"space_group": "Pm-3m (221)", "unstrained_cell_to_which_the_indices_refer": {"a_ang": 3.684, "b_ang": 3.684, "c_ang": 3.684, "alpha": 90.0, "beta": 90.0, "gamma": 90.0}, "bulk_modulus_at_fixed_shape_and_sites_GPa": 189, "atoms": [{"element": "Cu", "neighbours_ang": "8 Cu at 2.605, 4 Pt at 2.605", "bader_charge_e": 0.23}, {"element": "Pt", "neighbours_ang": "12 Cu at 2.605", "bader_charge_e": -0.68}]}, "structure_r2SCAN": {"space_group": "P-3m1 (164)", "cell_ang": [[5.21, 0.0, 0.0], [2.605, 4.512, 0.0], [0.0, 0.0, 23.376]], "atoms_ang": ["Cu 3.908 3.759 1.074", "Cu 5.210 1.504 1.074", "Cu 6.512 3.759 1.074", "Pt 2.605 1.504 1.076", "Cu 3.908 0.752 3.201", "Cu 2.605 3.008 3.201", "Cu 1.302 0.752 3.201", "Pt 5.210 3.008 3.203", "Cu 1.303 2.255 5.327", "Cu 2.605 0.001 5.327", "Cu 3.906 2.255 5.327", "Pt 0.000 0.000 5.329", "Cu 3.907 3.760 7.449", "Cu 5.210 1.504 7.449", "Cu 6.512 3.760 7.449", "Pt 2.605 1.504 7.453", "Cu 3.931 0.738 9.573", "Cu 2.605 3.036 9.573", "Cu 1.278 0.738 9.573", "Pt 5.210 3.008 9.571", "Cu 3.883 3.774 11.697", "Cu 5.210 1.476 11.697", "Cu 6.536 3.774 11.697", "Pt 2.605 1.504 11.699", "Cu 3.907 0.752 13.821", "Cu 2.605 3.008 13.821", "Cu 1.302 0.752 13.821", "Pt 5.210 3.008 13.816", "Cu 1.301 2.256 15.943", "Cu 2.605 -0.001 15.943", "Cu 3.908 2.256 15.943", "Pt 0.000 0.000 15.941", "Cu 3.907 3.760 18.069", "Cu 5.210 1.503 18.069", "Cu 6.513 3.760 18.069", "Pt 2.605 1.504 18.066", "Cu 3.907 0.752 20.196", "Cu 2.605 3.007 20.196", "Cu 1.303 0.752 20.196", "Pt 5.210 3.008 20.194", "Cu 1.302 2.256 22.323", "Cu 2.605 0.000 22.323", "Cu 3.907 2.256 22.323", "Pt 0.000 0.000 22.323"]}, "run_times": ["r²SCAN relaxation of the perfect crystal, in the DFT code (4 atoms): 32 s on 8 vCPUs (AMD EPYC).", "a search of a boundary's structures on the learned potential PET-MAD (44 atoms): 65 s on 16 vCPUs (AMD EPYC).", "r²SCAN relaxation of a fault, with single points of it and of the perfect crystal, in the DFT code (44 atoms): 1,393 s on 16 vCPUs (AMD EPYC).", "PBEsol search for the perfect crystal's volume, in the DFT code (4 atoms): 16 s on 8 vCPUs (Intel Xeon).", "PBEsol single points on r²SCAN's structures, in the DFT code (44 atoms): 236 s on 16 vCPUs (AMD EPYC).", "RPBE search for the perfect crystal's volume, in the DFT code (4 atoms): 22 s on 8 vCPUs (Intel Xeon).", "RPBE single points on r²SCAN's structures, in the DFT code (44 atoms): 588 s on 16 vCPUs (Intel Xeon).", "LDA search for the perfect crystal's volume, in the DFT code (4 atoms): 14 s on 8 vCPUs (Intel Xeon).", "LDA single points on r²SCAN's structures, in the DFT code (44 atoms): 255 s on 16 vCPUs (AMD EPYC)."]}